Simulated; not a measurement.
{"formula": "YScO3", "space_group": "Ibca", "property": "lattice thermal conductivity", "of": {"temperature_K": 600}, "method": {"name": "the phonons' Boltzmann equation with three-phonon, four-phonon and isotope scattering, and wave-like tunnelling between branches, on forces from r²SCAN", "program": "The DFT code, phono3py 4.13 and FourPhonon 1.3, with our own scripts for the force constants", "known_error": "In our test of r²SCAN near 300 K on 7 crystals with such strongly damped phonons, it was typically a factor of 1.4 from the measured value, and mostly too low."}, "notes": ["The conductivity is the ordered model's. Scattering by disorder is left out, so the disordered alloy's may be several times lower, above all where it mixes unlike masses.", "The conductivity is a mean over directions, for the perfect lattice as it is at 0 K, whether or not that survives to this temperature.", "The force constants were fitted to the forces in 36 randomly displaced supercells, with Born charges found by perturbation theory with r²SCAN.", "The strongest bonds set the cubic forces' share, which says little of a loosely held atom.", "The carriers' medians are weighted by the heat that each mode carries, and that of the free path needn't be the product of the other two. These medians follow whichever modes still carry the heat, so more scattering can raise them.", "Branches are counted from the lowest at each wavevector.", "The phonons' mesh has 250 wavevectors, and a listed mode's share of the heat is that of all its equivalent wavevectors together. The modes nearest Γ also stand for the longer waves that the mesh misses, so their shares, and those of the lowest frequencies, depend on the mesh.", "Tunnelling between branches is in the conductivity, and is left out of the shares of the heat and of the medians. Tunnelling isn't calculated again for any figure in grains, with one isotope or without four-phonon scattering.", "The grains' walls are taken to scatter every phonon.", "Wavevectors q are in the reciprocal axes of the conventional cell.", "The remaining notes are on the crystal's structure and ground state.", "The gap in r²SCAN is typically 20 to 30% too narrow, by our tests."], "caution": "Some of these results are doubtful; see the notes after them.", "values": {"conductivity_W_per_m_K": 3.9, "conductivity_by_axis_W_per_m_K": {"a": 4.1, "b": 4.0, "c": 3.6}, "isotopically_pure_conductivity_W_per_m_K": 3.9, "conductivity_in_100_nm_grains_W_per_m_K": 3.1, "lattice_thermal_diffusivity_mm2_per_s": 1.3, "isochoric_heat_capacity_MJ_per_m3_K": 2.9, "heat_carriers": {"median_free_path_nm": 25, "median_speed_km_per_s": 3.7, "median_lifetime_ps": 5.8, "percent_of_heat_capacity_that_carries_half_the_heat": 0.46}, "frequency_below_which_heat_is_carried_cm-1": {"50%": 68, "90%": 163}, "percent_of_heat_by_frequency_cm-1": {"0 to 50": 34, "50 to 75": 23, "75 to 100": 16, "100 to 125": 11, "125 to 150": 4, "150 to 175": 3, "175 to 200": 2, "200 to 225": 2, "225 to 250": 1, "over 250": 5}, "percent_of_heat_by_branch": {"1": 28, "2": 24, "3": 24, "4": 3, "5": 2, "6": 1, "7 to 120": 18}, "modes_that_carry_the_most_heat": [{"branch": 1, "at": "q = (1/5, 0, 1/5)", "equivalent_wavevectors": 4, "frequency_cm-1": 35, "speed_km_per_s": 3.8, "lifetime_ps": 34, "percent_of_heat": 3.2}, {"branch": 3, "at": "q = (0, 0, 1/5)", "equivalent_wavevectors": 2, "frequency_cm-1": 48, "speed_km_per_s": 7.4, "lifetime_ps": 14, "percent_of_heat": 2.9}, {"branch": 3, "at": "q = (0, 1/5, 0)", "equivalent_wavevectors": 2, "frequency_cm-1": 48, "speed_km_per_s": 7.3, "lifetime_ps": 13, "percent_of_heat": 2.8}, {"branch": 3, "at": "q = (1/5, 0, 0)", "equivalent_wavevectors": 2, "frequency_cm-1": 47, "speed_km_per_s": 7.2, "lifetime_ps": 13, "percent_of_heat": 2.6}, {"branch": 2, "at": "q = (1/5, 1/5, 1/5)", "equivalent_wavevectors": 8, "frequency_cm-1": 44, "speed_km_per_s": 3.8, "lifetime_ps": 16, "percent_of_heat": 2.6}, {"branch": 3, "at": "q = (1/5, 1/5, 1/5)", "equivalent_wavevectors": 8, "frequency_cm-1": 85, "speed_km_per_s": 7.0, "lifetime_ps": 3.7, "percent_of_heat": 2.2}, {"branch": 3, "at": "q = (0, 1/5, 1/5)", "equivalent_wavevectors": 4, "frequency_cm-1": 69, "speed_km_per_s": 7.1, "lifetime_ps": 6.3, "percent_of_heat": 2.1}, {"branch": 3, "at": "q = (1/5, 1/5, 0)", "equivalent_wavevectors": 4, "frequency_cm-1": 70, "speed_km_per_s": 7.3, "lifetime_ps": 5.8, "percent_of_heat": 2.0}], "heat_capacity_weighted_anharmonic_linewidth_percent_of_frequency": 4.5, "cubic_forces_at_classical_thermal_displacements_percent_of_harmonic": 20, "four_phonon_percent_of_heat_carrying_phonons_scattering": 5, "tunnelling_percent_of_conductivity": 25}, "structure": {"cell": {"a": 10.187, "b": 10.213, "c": 10.293}, "sites": [["Y", "8d", 0.25, 0.0322, 0], ["Y", "8e", 0, 0.25, 0.0361], ["Sc", "8b", 0.25, 0.25, 0.25], ["Sc", "8c", 0.4626, 0, 0.25], ["O", "16f", 0.1098, 0.1505, 0.8744], ["O", "16f", 0.1163, 0.1082, 0.1616], ["O", "16f", 0.1577, 0.1224, 0.6182]], "relaxed_in": "r²SCAN", "starting_structure": "an ordered model of a disordered alloy, made by putting other elements into a structure from the Materials Project or the Crystallography Open Database and relaxing it with the learned potential PET-OMat"}, "ground_state": {"method": "r²SCAN", "program": "dft", "energy_above_hull_meV_per_atom": 38, "magnetic_order": "none"}, "notes_on_the_results": {"notes": ["The conductivity would be 4% higher without four-phonon scattering, and unchanged in the relaxation-time approximation.", "Our own correction for the longest sound waves, which phono3py's mesh samples poorly, gives 12% of the conductivity.", "At 600 K its phonons are strongly damped. Heat then also shifts their frequencies, which is left out, and can change the value by a third or more.", "A separate calculation of its harmonic spectrum, by frozen waves, found no imaginary mode at its own wavevectors.", "The remaining notes are on the crystal's structure and ground state.", "Another structure of this formula, one from the Materials Project in space group Pnma, lies 23 meV per atom below the crystal."]}, "run_times": {"this_property": ["Drawing of randomly displaced supercells: 3 s on 4 vCPUs (AMD EPYC).", "r²SCAN single point, 40 runs: from 13 s (120 atoms, 2 k-points) to 53 s (200 atoms, 4 k-points) on 16 vCPUs, summing to 19 min.", "r²SCAN DFPT permittivity and Born charges with their ground state (40 atoms, 3×3×3 k-mesh, 3×3×3 k-mesh for the density and further k-points of its own for the field's response): 41 s on 16 vCPUs (AMD EPYC).", "phono3py and FourPhonon, phonon Boltzmann transport with three-phonon scattering and randomly sampled four-phonon processes, after a fit of force constants to given forces (40 atoms, 250 three-phonon q-points): 19 min on 16 vCPUs (AMD EPYC).", "Together these used 10 vCPU-hours."]}}